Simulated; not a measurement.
{"formula": "Ce6Ru2Pb", "space_group": "C2/m", "property": "electric field gradients and quadrupole couplings", "method": {"name": "r²SCAN", "program": "dft", "known_error": "In our tests on 74 crystals, none a known magnet or with a U, 83 quadrupole couplings lay typically 10% from the measured ones, but small ones can be far off, and in four salts with nearly degenerate d orbitals Fe's Mössbauer splittings were mostly 1.6 to 3 times too large."}, "notes": ["The gradients are for atoms at rest. Vzz is the tensor's principal value of largest size. A coupling is the size of eQVzz/h, for the isotope's tabulated quadrupole moment Q (Stone, IAEA, INDC(NDS)-0833, 2021). A site's number counts its element's sites in the structure's order.", "Spin–orbit coupling is left out, which can move the gradients at and beside Ce and Pb. In our tests it moved some heavy elements' by next to nothing, and Bi's in Bi₂Se₃ by over half.", "We haven't compared a gradient at Pb with measurement, so the known error doesn't cover it.", "The remaining notes are on the crystal's structure and ground state.", "r²SCAN leaves the 4f electron of trivalent Ce at the Fermi level, which can make an insulator a metal. A partly filled 4f shell has several states in r²SCAN, and a calculation can end in one that is up to 0.1 eV per atom above the lowest.", "r²SCAN can give a metal moments that are too large, or that the real one lacks, and can choose the wrong order."], "caution": "Some of these results are doubtful; see the notes after them.", "structure": {"cell": {"a": 10.593, "b": 4.977, "c": 8.922, "beta": 94.83}, "sites": [["Ce", "4i", 0.0582, 0, 0.3717], ["Ce", "4i", 0.2959, 0, 0.8776], ["Ce", "4i", 0.4023, 0, 0.3307], ["Ru", "4i", 0.2652, 0, 0.6229], ["Pb", "2a", 0, 0, 0]], "relaxed_in": "r²SCAN", "starting_structure": "a calculated one from the Alexandria database"}, "values": {"sites": {"Ce1": {"Vzz_1e21_V_per_m2": null}, "Ce2": {"Vzz_1e21_V_per_m2": null}, "Ce3": {"Vzz_1e21_V_per_m2": null}, "Ru": {"Vzz_1e21_V_per_m2": 19.8, "asymmetry": 0.12, "Vzz_axis": "towards a neighbouring Ce", "isotope": "101Ru", "quadrupole_coupling_size_MHz": 221, "highest_NQR_line_MHz": 66.0}, "Pb": {"Vzz_1e21_V_per_m2": -11.7, "asymmetry": 0.64}}}, "ground_state": {"method": "r²SCAN", "program": "dft", "energy_above_hull_meV_per_atom": 13, "magnetic_order": "ferrimagnetic", "kind_of_order_is_decided_in_this_method": false}, "notes_on_the_results": {"notes": ["In 10²¹ V/m², Vzz comes out as −12.4 (asymmetry 0.08) at Ce1, +24.0 (asymmetry 0.32) at Ce2 and +8.68 (asymmetry 0.91) at Ce3. That isn't given as a value, since the f shell may be partly filled, and this calculation can't be relied on for which of its orbitals are filled.", "Among the atoms of Ru, Vzz lies along 2 different directions.", "By Löwdin's projections, Ru's d orbitals hold 7.29 electrons, and dxy + dx²−y² − (dxz + dyz)/2 − dz² is +0.17, with z along the axis of Vzz. These counts move charge from anions to cations, so they compare only between sites with like neighbours, and to about 0.03 electron. A positive imbalance makes Vzz more positive, but uneven p orbitals, which aren't counted, often outweigh it.", "At Pb, a coarser mesh of k-points may change the gradient by up to a quarter, or by 0.04 × 10²¹ V/m² where it is small.", "The gradients are those of the magnetic state, whose order, uneven filling of the orbitals or slight distortion can give a site a gradient or an asymmetry that the structure's symmetry forbids. Where it makes a site's atoms differ, the largest is given. Vzz runs from −12.4 to −11.9 at Ce1 and from −7.60 to +8.68 at Ce3. An NQR line leaves out the hyperfine field of that order, which would split it.", "Where the asymmetry is near 1, Vzz's sign and axis say little.", "The remaining notes are on the crystal's structure and ground state.", "One compound that might be among its lowest competing phases, Ce₅RuPb₂ (from Alexandria, space group Pbam, with 16 atoms in its primitive cell), went uncalculated, so the energy above the hull may be too low.", "The magnetic order is undecided, since the lowest states are too close to rank with confidence."]}, "run_times": {"this_property": ["r²SCAN single point with electric field gradients, 2 runs (9 atoms, spin-polarised): 20 min (784 k-points) and 43 min (1,920 k-points) on 32 vCPUs (Intel Xeon).", "r²SCAN single point (9 atoms, 400 k-points, spin-polarised): 15 min on 16 vCPUs (Intel Xeon).", "Together these used 38 vCPU-hours."]}}